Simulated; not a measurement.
{"formula": "FeCo3Al4", "space_group": "P4/mmm", "property": "shifts of the vibrations at Γ with pressure", "method": {"name": "harmonic modes at Γ, from force constants by displacements in r²SCAN, in cells with 2% less and more volume, with the shape and atoms relaxed, in the same magnetic order", "program": "The DFT code, with our own scripts for the modes and their slopes", "known_error": "In our only test on a metal, Sb, the slope was nearly twice the measured one, while in 14 insulators without moments, half of 62 measured slopes, all under 10 cm⁻¹ per GPa, were met within 0.4."}, "notes": ["A Grüneisen parameter is −d ln ν/d ln V, and a slope is that times the frequency over the bulk modulus, both at zero pressure and 0 K.", "In our tests, two codes' Grüneisen parameters differed by up to 0.15 for lines above 170 cm⁻¹, and mostly by up to 0.4 for those from 90 to 150, and none under 90 was compared. For a line near 90 cm⁻¹ that pressure softens fast, they were −5.9 and −4.4.", "In our tests on 20 non-magnetic metals in r²SCAN, 1.5 times the k-points along each axis changed the highest line's Grüneisen parameter by 3% or less in 18, and by 10 and 14% in the other two.", "The k-points can move a metal's low modes far: in our tests a denser mesh raised one by half in one metal, and made a large imaginary one real in another.", "The remaining notes are on the crystal's structure and ground state.", "r²SCAN puts the magnetic metals Cr, Fe and Co too low in energy beside many of their compounds, so one that has been made can seem unstable, most of all where that element is among its competing phases.", "r²SCAN can give a metal moments that are too large, or that the real one lacks, and can choose the wrong order."], "caution": "Some of these results are doubtful; see the notes after them.", "values": {"highest_mode_slope_cm-1_per_GPa": 3.9, "highest_mode_gruneisen_parameter": 1.56, "least_gruneisen_parameter_of_modes_from_50_cm-1": 1.42, "modes": [{"frequency_cm-1": 122, "symmetry": "Eg", "allowed_in": "Raman", "gruneisen_parameter": 1.8, "slope_cm-1_per_GPa": 1.3, "kinetic_energy_and_motion": "Co 69%, Al 31%"}, {"frequency_cm-1": 133, "symmetry": "Eu", "allowed_in": "infrared", "gruneisen_parameter": 1.6, "slope_cm-1_per_GPa": 1.3, "kinetic_energy_and_motion": "Fe 46%, Co 33%, Al 21%"}, {"frequency_cm-1": 160, "symmetry": "A1g", "allowed_in": "Raman", "gruneisen_parameter": 1.9, "slope_cm-1_per_GPa": 1.9, "kinetic_energy_and_motion": "Co 76%, Al 24%"}, {"frequency_cm-1": 174, "symmetry": "A2u", "allowed_in": "infrared", "gruneisen_parameter": 1.75, "slope_cm-1_per_GPa": 1.9, "kinetic_energy_and_motion": "Fe 43%, Co 38%, Al 19%"}, {"frequency_cm-1": 201, "symmetry": "Eu", "allowed_in": "infrared", "gruneisen_parameter": 1.74, "slope_cm-1_per_GPa": 2.2, "kinetic_energy_and_motion": "Co 74%, Fe 24%"}, {"frequency_cm-1": 255, "symmetry": "A2u", "allowed_in": "infrared", "gruneisen_parameter": 1.54, "slope_cm-1_per_GPa": 2.4, "kinetic_energy_and_motion": "Co 78%, Fe 21%"}, {"frequency_cm-1": 280, "symmetry": "Eg", "allowed_in": "Raman", "gruneisen_parameter": 1.48, "slope_cm-1_per_GPa": 2.6, "kinetic_energy_and_motion": "Al 93%"}, {"frequency_cm-1": 307, "symmetry": "Eu", "allowed_in": "infrared", "gruneisen_parameter": 1.66, "slope_cm-1_per_GPa": 3.2, "kinetic_energy_and_motion": "Al 76%"}, {"frequency_cm-1": 325, "symmetry": "Eg", "allowed_in": "Raman", "gruneisen_parameter": 1.42, "slope_cm-1_per_GPa": 2.9, "kinetic_energy_and_motion": "Al 77%, Co 23%"}, {"frequency_cm-1": 341, "symmetry": "Eu", "allowed_in": "infrared", "gruneisen_parameter": 1.48, "slope_cm-1_per_GPa": 3.1, "kinetic_energy_and_motion": "Al 70%, Co 30%"}, {"frequency_cm-1": 352, "symmetry": "A2u", "allowed_in": "infrared", "gruneisen_parameter": 1.63, "slope_cm-1_per_GPa": 3.6, "kinetic_energy_and_motion": "Al 68%, Co 24%"}, {"frequency_cm-1": 368, "symmetry": "A1g", "allowed_in": "Raman", "gruneisen_parameter": 1.62, "slope_cm-1_per_GPa": 3.7, "kinetic_energy_and_motion": "Al 82%, Co 18%"}, {"frequency_cm-1": 399, "symmetry": "A2u", "allowed_in": "infrared", "gruneisen_parameter": 1.58, "slope_cm-1_per_GPa": 3.9, "kinetic_energy_and_motion": "Al 81%"}, {"frequency_cm-1": 405, "symmetry": "A1g", "allowed_in": "Raman", "gruneisen_parameter": 1.56, "slope_cm-1_per_GPa": 3.9, "kinetic_energy_and_motion": "Al 95%"}], "bulk_modulus_GPa": 161, "percent_change_of_axes_for_1_percent_of_volume": {"a": 0.28, "c": 0.43}}, "structure": {"cell": {"a": 2.796, "c": 11.934}, "sites": [["Fe", "1a", 0, 0, 0], ["Co", "1b", 0, 0, 0.5], ["Co", "2g", 0, 0, 0.2575], ["Al", "2h", 0.5, 0.5, 0.1355], ["Al", "2h", 0.5, 0.5, 0.3783]], "relaxed_in": "r²SCAN", "starting_structure": "a calculated one from the Alexandria database"}, "ground_state": {"method": "r²SCAN", "program": "dft", "energy_above_hull_meV_per_atom": 9, "magnetic_order": "antiferromagnetic"}, "notes_on_the_results": {"notes": ["If it's really a metal, free electrons largely hide the infrared lines.", "A separate calculation of its harmonic spectrum, by frozen waves, found no imaginary mode at its own wavevectors."]}, "run_times": {"this_property": ["r²SCAN relaxation in a fixed cell, 5 runs (16 atoms, 486 k-points, spin-polarised): from 14 s (1 step) to 29 s (4 steps) on 16 vCPUs (AMD EPYC), summing to 93 s.", "r²SCAN finite-difference Γ-point phonons with their ground state, 3 runs (16 atoms, 486 k-points, spin-polarised): 26 to 33 min each on 16 vCPUs (Intel Xeon), summing to 90 min.", "Together these used 25 vCPU-hours."]}}